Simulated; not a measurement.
{"film": "amorphous Ga₂O₃", "defect": "one added F", "series": "Added F atoms in amorphous Ga₂O₃, from site to site", "method": "Plane-wave PAW DFT in our DFT code, at the one k-point (¼, ¼, ¼) and at the film's own fixed lattice. r²SCAN found the structures, with the middle of a smooth cutoff at 330 eV in the searches and then at 540 eV. HSE06, DD-PBE0 and HISS are single points at those structures, at 510 eV. DD-PBE0 has 1/ε∞ = 0.307 of exact exchange, by the film's calculated ε∞, and HISS is a double range-separated hybrid. An even number of electrons was relaxed without spin, and then tested for a lower magnetic state in r²SCAN, but not in the hybrids. \"HSE06, relaxed\" is no single point, but has each structure converged again in HSE06. At each charge DFT relaxed starting structures about the site. Where a first round of those gave a form of the wanted sort, with an even number of electrons, a learned potential proposed more. The lowest form of that sort was taken, which needn't be the lowest in the cell. Where hops were searched, it then settled, step by step, into any lower minimum that it reaches with its charge kept, either over less than 0.2 eV or, if that minimum is no hop away, by a way no higher than its lowest hop. The film wasn't annealed about it. Only the ion F⁻ was searched, between the film's atoms or in the place of an O that it pushes out. The first starts lay within about 3.5 Å of the chosen O, and were followed wherever they relaxed to. A formation energy has the Fermi level at the same method's conduction edge, counts F from ½F₂ at rest, and has Kumagai and Oba's correction for a charge's images. The edges are from a 2×2×2 mesh through Γ. Electrons that spread over more than a quarter of the atoms are the band's, and give no value. Atoms' charges and spins, lengths and harmonic wavenumbers are r²SCAN's, the last with all but the defect's own atoms held. A free energy adds the ideal gases, those atoms' modes and an O₂'s spin states, less the chosen O's three modes for each O of the film that those atoms include or replace, and no other change in the film's vibrations or edges. To see whether the glass itself had relaxed, each of r²SCAN's forms was undone and relaxed, which can miss a gain. A form one hop away wasn't, and may include one. It's the end of a hop that was recorded, and others may end lower. In, Ga and Zn count as bonded to O, F or N within 2.65, 2.35 and 2.5 Å, and to Cl within 0.35 more. Two anions are bonded within 2.1 Å, or 2.3 with Cl. A metal's count of O leaves out an added O₂. Its bond to O is broken or made if it passes that length by 0.15 Å on both sides. Coordinates are in Å from the middle of the defect's anions, or from the O that has most of a lone hole, as are a form's distances to the chosen site and to other forms. The film's change leaves out any atom that is added or taken out, with its bonds.", "film's_making": "The film is modelled by 8 cubic, periodic and stoichiometric cells of 180 atoms, with no surface and no hydrogen of their own. A learned potential cooled each from a melt, at 10 K/ps from 1,900 to 700 K, at no pressure. r²SCAN relaxed the cells to zero pressure, though a cube keeps a shear stress of about 1 GPa, and aged them: it put a vacancy (neutral, and +2) or a proton at each O, or a hydride beside each metal atom, relaxed, undid that and relaxed again, and kept any form that was over 0.04 eV lower with no O–O or metal–metal bond. A wider search can still find lower ones. A sputtered or ALD film isn't made so, and its structure may differ.", "known_errors": "At 30 sites of ten such defects in three compositions, r²SCAN's search was repeated with up to twice the starts and other random shakes. Of their 55 forms, 51 kept their energy within 0.05 eV. The other four differed by 0.3 to 0.5 eV (20 to 35% of r²SCAN's mean gap), two each way, so a search can miss a lower form. In cells four times as large, relaxed again in r²SCAN at the lower cutoff and with no new search, 55 formation energies moved by 0.13 eV, and 39 levels by 0.12 (root mean squares; both about 9% of that gap). Those of charged added O, of two holes and of two trapped electrons moved by up to 0.5. At the same structures, 16 r²SCAN levels differed in VASP by 0.04 eV, and 47 formation energies by 0.08 (root mean squares; 3 and 6% of that gap).", "lab_check": "No energy or level of this defect in an amorphous film was compared with a measurement, so those and their trends with composition are unchecked. In crystals, the enthalpies of making ZnF₂ and GaF₃ from their metals' oxides and F₂, with O₂ given off, were compared with measured ones, at 298 K and with r²SCAN's harmonic modes. HSE06's were 2.5% off (0.05 eV for each F; a root mean square), within our bar of 0.2 eV, r²SCAN's and DD-PBE0's 3%, and HISS's 6%. HSE06's gap of amorphous InGaZnO₄ is 21% under measured ones, and DD-PBE0's and HISS's are 8 to 9% over.", "cell": {"atoms": "Ga72 O108", "side_Å": 12.95, "film's_density_g/cm³": 5.26}, "site": "cell 1, site 108, an O that was chosen at random, apart from its cell's others", "cell's_gap_eV": {"r²SCAN": 2.5, "HSE06": 3.66, "DD-PBE0": 4.97, "HISS": 4.72, "HSE06, relaxed": 3.69}, "calculated_static_permittivity_in_the_correction": 11.1, "charges": [{"charge": "−1", "starting_structures": "45", "it_is": "a fluoride ion", "its_anions": [{"atom": "F", "its_metals_(and_how_many_O_each_has)": "Ga at 1.97 Å (4 O), Ga at 2.26 Å (5 O), Ga at 2.32 Å (5 O)", "Bader_charge_e": -0.81}], "from_the_chosen_site_Å": 2.12, "film's_change": {"furthest_move": "O by 0.44 Å", "bonds_broken": "1 Ga–O", "bonds_made": "1 Ga–O"}, "atoms_within_3.5_Å_xyz": "F 0.00 0.00 0.00; Ga 1.78 0.84 -0.08; Ga 0.73 -2.13 0.14; Ga 0.05 0.21 2.31; O 1.11 1.53 1.56; O 0.61 -1.78 -1.68; O 0.34 -1.61 1.91; O -1.79 0.27 1.80; Ga -2.18 -1.16 0.65; O 2.40 -0.93 0.20; O -2.22 -0.66 -1.14; O 1.66 1.07 -1.92; Ga -1.05 -1.31 -2.47; O -1.28 -2.75 0.30; Ga 1.62 -0.60 -2.76", "its_own_atoms'_wavenumbers_cm⁻¹": [394, 325, 247], "formation_energy_eV": {"r²SCAN": -3.3, "HSE06": -3.32, "DD-PBE0": -3.95, "HISS": -4.0, "HSE06, relaxed": -3.33}, "of_which_the_images'_correction_in_r²SCAN_eV": 0.12, "to_add_for_a_free_energy_eV": {"against": "1 bar of F₂", "100 °C": 0.34, "250 °C": 0.47}}], "note_on_the_runs": "A run of rough relaxations has up to four, with the time of all and the steps of the longest.", "run_times": ["rough r²SCAN relaxations of a search, in our DFT code, 13 runs (180 to 181 atoms): 77 to 1,545 s each on 4 vCPUs (AMD EPYC, Intel Xeon).", "relaxations with a learned potential, and not DFT (181 atoms): 4 s on one shared H100.", "r²SCAN relaxation and single point, in our DFT code (181 atoms): 651 s on 8 vCPUs (Intel Xeon).", "single points in HSE06, DD-PBE0, HISS, with the search for lower states, in our DFT code (181 atoms): 43 s on one H100.", "HSE06 relaxation and single point, in our DFT code (181 atoms): 23 s on one H100.", "r²SCAN force constants by finite differences, in our DFT code (181 atoms): 664 s on 8 vCPUs (Intel Xeon).", "the molecule F₂ in each method, with its modes, in our DFT code (2 atoms): 117 s on 8 vCPUs (AMD EPYC).", "r²SCAN force constants by finite differences, in our DFT code (180 atoms): 10 s on one H200.", "rough r²SCAN relaxations of a search, in our DFT code (180 atoms): 8 s on one H200.", "r²SCAN relaxation and single point, in our DFT code (180 atoms): 22 s on one H200.", "single points in HSE06, DD-PBE0, HISS, with the search for lower states, in our DFT code (180 atoms): 41 s on one H200.", "HSE06 relaxation and single point, in our DFT code (180 atoms): 21 s on one H200.", "single points in r²SCAN, HSE06, DD-PBE0, HISS, with the search for lower states, in our DFT code (180 atoms): 126 s on one H200.", "single points in HSE06, with the search for lower states, in our DFT code (180 atoms): 99 s on one H200."]}